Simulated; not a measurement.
{"formula": "SrLaON", "space_group": "R3m", "property": "infrared spectrum", "method": {"name": "r²SCAN, from the harmonic vibrations at Γ and the Born charges", "program": "dft", "known_error": "In our tests of r²SCAN on 200 measured infrared and Raman lines of 41 crystals, half of the frequencies were within 1.6% and nine in ten within 7%, soft ones worst, but no intensity was compared with a measurement."}, "notes": ["By symmetry, the optical modes are 3A1 + 3E, seen in both Raman and infrared spectra.", "Only a few kinds of bond are examined in naming a mode's motion, so it may also stretch others.", "The lines are at their harmonic, transverse frequencies. Stability away from Γ wasn't calculated. Intensities are areas, averaged over directions and for a mole of the formula as it's written. A relative one has the largest as 100. Brackets give the direction of the field that is absorbed. Only the main shares of the kinetic energy are given.", "The remaining notes are on the crystal's structure and ground state.", "The gap in r²SCAN is typically 20 to 30% too narrow, by our tests."], "values": {"infrared_active_lines": 6, "strongest_line_cm-1": 167, "its_intensity_km_per_mol": 2810, "total_intensity_km_per_mol": 4772, "highest_polar_longitudinal_frequency_cm-1": 508, "lines": [{"frequency_cm-1": 87, "symmetry": "E (⊥ c)", "relative_intensity": 2, "raman_active": true, "kinetic_energy": "Sr 55%, La 41%"}, {"frequency_cm-1": 167, "symmetry": "E (⊥ c)", "relative_intensity": 100, "raman_active": true, "kinetic_energy": "O 64%, N 22%", "motion": "stretches Sr–O"}, {"frequency_cm-1": 190, "symmetry": "A1 (∥ c)", "relative_intensity": 30, "raman_active": true, "kinetic_energy": "Sr 40%, O 40%, N 17%", "motion": "stretches Sr–O"}, {"frequency_cm-1": 226, "symmetry": "A1 (∥ c)", "relative_intensity": 11, "raman_active": true, "kinetic_energy": "La 42%, O 27%, Sr 26%"}, {"frequency_cm-1": 284, "symmetry": "E (⊥ c)", "relative_intensity": 24, "raman_active": true, "kinetic_energy": "N 72%, O 26%", "motion": "stretches La–N"}, {"frequency_cm-1": 470, "symmetry": "A1 (∥ c)", "relative_intensity": 2, "raman_active": true, "kinetic_energy": "N 72%, O 26%", "motion": "stretches La–N"}]}, "structure": {"cell": {"a": 3.722, "c": 18.144}, "sites": [["Sr", "3a", 0, 0, 0], ["La", "3a", 0, 0, 0.4969], ["O", "3a", 0, 0, 0.2518], ["N", "3a", 0, 0, 0.7624]], "relaxed_in": "r²SCAN", "starting_structure": "a calculated one from the Alexandria database"}, "ground_state": {"method": "r²SCAN", "program": "dft", "energy_above_hull_meV_per_atom": 29, "magnetic_order": "none"}, "notes_on_the_results": {"notes": ["The Born charges, as means over directions and each element's atoms, are 2.50 for Sr, 3.92 for La, −2.85 for O and −3.57 for N. A line's dipole needn't follow from the mean Born charges, since their principal values run from 2.97 to 4.39 for La and from −4.00 to −2.71 for N."]}, "run_times": {"this_property": ["r²SCAN DFPT Γ-point phonons, permittivity and Born charges with their ground state (4 atoms, 196 k-points, further k-points of its own for the field's response): 45 s on 4 vCPUs (Intel Xeon)."]}}